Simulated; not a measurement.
{"formula": "Bi2O2(SO4)", "space_group": "C2/c", "property": "point defect", "of": {"defect": "interstitial O"}, "method": {"name": "DD-RSH-CAM supercell at one k-point, with the atoms held where r²SCAN left them after a search in PBEsol, and corrected for its size", "program": "VASP 6.6.1, with our DFT code for the band gap and the permittivities, and pydefect 0.10.1 for the correction", "known_error": "This sort of defect wasn't checked systematically, but donors' levels deeper than 0.1 eV were 0.4 eV from measured ones on average, and anion vacancies' 0.2 eV."}, "notes": ["Charges from +2 to −2 were calculated, in a supercell of 90 atoms whose images lie 9.5 Å apart. There, at one mean-value k-point, away from Γ, VASP relaxed 17 defect structures with PBEsol, and then, with r²SCAN, the best at each charge that the defect held. A relaxation stops, often at its first step in the second functional, once it is predicted to gain under 4 meV more in the first or 8 meV in the second, and that gain is counted. One that runs out of steps may have up to 50 meV left. The size correction (after Kumagai and Oba) uses a static permittivity of 23 to 59 by axis.", "Each charge's spin was chosen in PBEsol, at a k-point that splits degenerate levels, so a higher one may be the true one. Only its likeliest places were calculated, so a lower one may have been missed. Only the nearest neighbours are listed, so longer bonds may be left out.", "In our tests on nine oxides of Zn, Cd or main-group metals, DD-RSH-CAM's gap was always wider than the measured one, by 0.7 eV on average. So this gap may be too wide, and levels may lie nearer one edge or both than is given.", "The remaining notes are on the crystal's structure and ground state.", "With spin–orbit coupling a gap in r²SCAN is usually too narrow, so it needn't be nearer the real one than the gap without."], "caution": "Some of these results are doubtful; see the notes after them.", "values": {"host_band_gap_eV": 4.8, "stable_charges": [2, 0, -2], "transition_levels": [{"charges": "+2/0", "above_valence_band_eV": 0.86, "below_conduction_band_eV": 3.94}, {"charges": "0/-2", "above_valence_band_eV": 2.32, "below_conduction_band_eV": 2.48}]}, "structure": {"cell": {"a": 14.227, "b": 4.229, "c": 8.191, "beta": 106.66}, "sites": [["Bi", "8f", 0.1678, -0.0115, 0.0833], ["S", "4e", 0, 0.4499, 0.25], ["O", "8f", 0.0084, 0.246, 0.4006], ["O", "8f", 0.09, 0.3561, 0.7826], ["O", "8f", 0.248, 0.4735, 0.622]], "relaxed_in": "r²SCAN", "starting_structure": "a calculated one from the Open Quantum Materials Database"}, "ground_state": {"method": "r²SCAN", "program": "our DFT code", "energy_above_hull_meV_per_atom": 0, "magnetic_order": "none"}, "notes_on_the_results": {"notes": ["VASP then ran DD-RSH-CAM on five of the defect's structures and on the perfect cell, with the atoms held. Those are the states that were stable in r²SCAN or might become so, and the hybrid hasn't tested any other charge. The valence-band top is the perfect cell's highest level, moved by r²SCAN's step from its k-point to the true top, and the gap of 4.8 eV is DD-RSH-CAM's by our DFT code. These values leave out spin–orbit coupling, which narrows the ground state's gap by 0.65 eV. DD-RSH-CAM's share of exact exchange falls from 100% at short range to 21% at long range, which is the inverse of the crystal's electronic permittivity, and is half way between at 0.4 Å.", "As the Fermi level rises through the gap, the defect's charge goes from +2 to 0, then −2. (+2/0) lies 0.86 eV above the valence-band top and 3.94 eV below the conduction-band bottom. It takes more than one electron at once (negative U), and there the charge +1 lies 0.12 eV higher. (0/−2) lies 2.32 eV above the valence-band top and 2.48 eV below the conduction-band bottom. It takes more than one electron at once (negative U), and there the charge −1 lies 0.29 eV higher.", "Counting from the valence-band top, the study from r²SCAN's energies, in HSE06's gap of 4.0 eV, has (+2/+1) at 0.46 eV; (+1/0) at 0.58 eV; (0/−2) at 1.78 eV. That puts (+2/+1) 3.58 eV, (+1/0) 3.45 eV and (0/−2) 2.26 eV below HSE06's conduction-band bottom.", "At a charge of −2, it has 3 Bi at 2.19 Å and 4 O at 2.39 to 2.66 Å, and one O atom has moved 1.0 Å away from it. At a charge of 0, it has 1 O at 1.49 Å, and one O atom has moved 0.8 Å away from it. At a charge of +2, with two unpaired electrons and 61% of the atoms' spin on two O, it has 1 O at 1.32 Å.", "At a charge of +2, DD-RSH-CAM leaves a force of 3.2 eV/Å, net of any in the perfect cell, on an atom, so that state might gain up to some tenths of an eV by relaxing.", "The remaining notes are on the crystal's structure and ground state.", "Without spin–orbit coupling, a wide gap in r²SCAN of an oxide of Bi is typically within about 10% of the measured edge of absorption."]}, "run_times": {"this_property": ["Our DFT code, r²SCAN DFPT permittivity and Born charges with their ground state (18 atoms, 36 k-points, further k-points of its own for the field's response): 16 s on 16 vCPUs (AMD EPYC).", "Our DFT code, RPA@r²SCAN dielectric matrix at one q-point with its ground state (18 atoms, 3 k-points, 985 empty bands, 150 eV screening cutoff): 20 s on 16 vCPUs (AMD EPYC).", "Our DFT code, DD-RSH-CAM single point (18 atoms, 25 k-points): 46 s on 16 vCPUs (AMD EPYC).", "Our DFT code, DD-RSH-CAM's screened stand-in single point with band energies (18 atoms, 25 k-points, bands at 5 k-points): 92 s on 16 vCPUs (AMD EPYC).", "Our DFT code, r²SCAN single point (18 atoms, 36 k-points): 14 s on 4 vCPUs (Intel Xeon Platinum 8259CL).", "Our DFT code, HSE06 single point with band energies (18 atoms, 25 k-points, bands at 5 k-points): 57 s on 16 vCPUs (AMD EPYC).", "Our DFT code, r²SCAN single point with band energies (18 atoms, 80 k-points, bands at 4 k-points): 14 s on 4 vCPUs (AMD EPYC).", "Our DFT code, r²SCAN DFPT Γ-point phonons, permittivity and Born charges with their ground state (18 atoms, 36 k-points, further k-points of its own for the field's response): 30 s on 16 vCPUs (AMD EPYC).", "Our DFT code, r²SCAN DFPT Γ-point phonons with their ground state (18 atoms, 144 k-points): 60 s on 16 vCPUs (AMD EPYC).", "pydefect, finite-size charge corrections, 21 runs: 2 to 4 s each on 4 vCPUs, summing to 50 s.", "Its runs, timed or not, include those on the perfect crystal, and the semilocal search for the defect's structures."]}}